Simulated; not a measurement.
{"formula": "CaMn2O4", "space_group": "Pnma", "property": "orbital make-up of the electronic states", "method": {"name": "r²SCAN+U (U = 1.7 eV on Mn), with Löwdin's projections of the states", "program": "our DFT code", "known_error": "In our tests on eleven compounds of Cr to Ni, VASP's U, which acts on other orbitals than our DFT code's, gave the d states 1 to 9 points more of the valence edge, in one made the lowest empty state another band's, and moved the d states' centre up by up to 0.4 eV and the anion's p down by up to 0.6 in the five where those were compared, while another choice of orbitals often changes a share by 10 to 60% of itself."}, "notes": ["Our DFT code projects the states on free atoms' orbitals, made orthogonal by Löwdin's method, and our own script averages over energy, so counts and shares are approximate.", "A shell's centre is the mean energy of the middle 80% of its filled states, over all its element's atoms, and its marks are the means around their 10% and 90% points. Its count includes its share of the bonds, so a formally empty shell has one too.", "What a shell has below the lowest energy that is counted, as in the 2s bands of N, O and F, is left out, so its count can be short.", "Energies are from the valence-band top, and states are counted down to −12 eV. A shell may have gaps between its marks, so its centre is a mean and needn't be a level. Weight in a distant band can pull a mark far out, and the centre too.", "The U lowers the filled states of the shell that it acts on and raises the empty ones, so these figures depend on its size.", "The shares of the highest filled and the lowest empty state are means over any states that are degenerate with them. Those within 0.3 eV can differ, since a flatter band nearby can outweigh that state.", "The rest of the states lies in shells that aren't named, such as most elements' outer s, or in no orbital, as between the atoms. Most metals' empty p shells aren't projected on, so their neighbours' counts and shares take in part of that weight.", "The empty d shell of Ca is projected on for the shares, and not for the counts.", "The d shell of Ca is wide enough to take in part of the neighbours' states, so its weight in the filled states can be too high.", "The remaining notes are on the crystal's structure and ground state.", "In our tests on oxides, the gap in r²SCAN with a U missed measured ones by 0.5 eV on average, and was about as often too wide as too narrow.", "r²SCAN+U can choose the wrong magnetic order, or give one to a crystal that really has none."], "caution": "The crystal's structure or ground state is in some doubt; see the notes after the results.", "structure": {"cell": {"a": 9.083, "b": 3.108, "c": 10.573}, "sites": [["Ca", "4c", 0.2431, 0.25, 0.1589], ["Mn", "4c", 0.0639, 0.25, 0.3908], ["Mn", "4c", 0.0784, 0.25, 0.8959], ["O", "4c", 0.0862, 0.25, 0.5692], ["O", "4c", 0.2805, 0.25, 0.838], ["O", "4c", 0.3875, 0.25, 0.5305], ["O", "4c", 0.4843, 0.25, 0.2764]], "relaxed_in": "r²SCAN+U (U = 1.7 eV on Mn)", "starting_structure": "a calculated one from the Materials Project"}, "values": {"filled_shells": {"Mn 3d": {"electrons_per_atom": 4.9, "centre_eV": -4.2, "lower_mark_eV": -6.3, "upper_mark_eV": -1.5}, "O 2p": {"electrons_per_atom": 5.2, "centre_eV": -3.92, "lower_mark_eV": -6.1, "upper_mark_eV": -1.9}}, "shares_within_0.3_eV_of_the_valence_band_top_percent": {"O 2p": 56, "Mn 3d": 41, "Ca 3d": 1, "the rest": 2}, "shares_within_0.3_eV_of_the_conduction_band_bottom_percent": {"Mn 3d": 56, "O 2p": 32, "Ca 3d": 2, "the rest": 9}, "shares_of_the_highest_filled_state_percent": {"O 2p": 59, "Mn 3d": 39, "Ca 3d": 1, "the rest": 1}, "shares_of_the_lowest_empty_state_percent": {"Mn 3d": 58, "O 2p": 29, "Ca 3d": 3, "the rest": 10}}, "ground_state": {"method": "r²SCAN+U", "program": "our DFT code", "energy_above_hull_meV_per_atom": 52, "magnetic_order": "antiferromagnetic"}, "notes_on_the_results": {"notes": ["The remaining notes are on the crystal's structure and ground state.", "The crystal lies 52 meV per atom above another structure of this formula, a measured one (COD 9012372) in space group Pbcm.", "The electrons with a U may settle in several states, and this is the lowest that a search found in this cell."]}, "run_times": {"this_property": ["Our DFT code, r²SCAN+U single point with density of states, 2 runs (28 atoms, 120 k-points, 648-point k-mesh for the density of states, spin-polarised): 7.7 to 8.6 min each on 16 vCPUs (Intel Xeon).", "Of these, the runs added for the analysis of the shells (methods run: r²SCAN+U) used 2.1 vCPU-hours.", "Of these, the runs added for the analysis of the band edges (methods run: r²SCAN+U) used 2.3 vCPU-hours.", "A calculation may also rest on runs that weren't added for it."]}}